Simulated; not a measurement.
{"series": "Co(CH3C(O)CHC(CH2)O)(acac)2* → Co(acac)2* + CH3C(O)CHC(CH2)O* (acac is acetylacetonate, C5H7O2), on the clean faces of conductors", "what_changes": "the face", "about": "These values are gathered from the members' own records, and the series may have further members that aren't given here. A pair of members is compared in the methods that have both. The methods disagree on it if two put it in opposite orders, each by more than any stated margin, and it's otherwise too close to tell if one is within that margin. Signs are counted likewise. A percentage is null where the mean size is within the margin. Agreement between methods doesn't show that they're right.", "quantities": [{"quantity": "the reaction's energy, in eV", "methods_and_checks": ["Plane-wave PAW DFT. rev-vdW-DF2 made the structures and vibrations, from starts that learned potentials proposed, and r²SCAN+rVV10, optB88-vdW and RPBE are single points on those structures. optB88-vdW is close kin to rev-vdW-DF2, so their agreement shows little, and RPBE has no dispersion, so it binds large fragments too weakly. A star marks what is adsorbed. Each fragment is alone in its cell on a clean face, where a film that grows is crowded and rough. Energies are electronic, with no zero-point energy unless they say so. Against 9 binding energies of H, O and small molecules on Ru, Rh and Ir, derived from measurements, the mean absolute error was 0.33 eV (29% of the mean size) in rev-vdW-DF2, 0.49 (43%) in r²SCAN+rVV10, 0.33 (29%) in optB88-vdW and 0.29 (25%) in RPBE. In rev-vdW-DF2, all of them were too strong. RPBE's error is mostly that of NH₃ and two alkanes, which it binds too weakly or not at all. In rev-vdW-DF2, 7 differences between them of over 0.2 eV (0.61 on average) were 25% off, and 100% had the right sign. So rev-vdW-DF2 missed our pass mark (0.2 eV and 25%, with differences under 50% off and 85% right in sign). Trends between faces are barely tested. No measured case had a halogen, a precursor or a large ligand, or was on Mo or a compound. In all 26 whole reactions that were checked against tabulated enthalpies (of metal halides, carbonyls and RuO₄), all four methods put the way from the gaseous precursor to the film too far uphill, by a mean 1.6 to 1.9 eV a molecule (47% to 57% of the mean size). Their spread doesn't show this error, and how it's shared among the steps is unknown."], "members": [{"member": "Co(0001)", "note": "Co(CH3C(O)CHC(CH2)O)(acac)2* changes the cell's moment by +0.5 μB in rev-vdW-DF2, but by +3.3 in r²SCAN+rVV10, so their magnetic states may differ. Co(acac)2* changes the cell's moment by -1.5 μB in rev-vdW-DF2, but by +0.7 in r²SCAN+rVV10, so their magnetic states may differ.", "rev-vdW-DF2": -0.42, "r²SCAN+rVV10": 0.22, "optB88-vdW": -0.22, "RPBE": 0.19}, {"member": "CoAl(110)", "note": "Co(acac)2* has a moment, but r²SCAN+rVV10 would make the whole slab a magnet. So that method ran without spin, and its energy includes rev-vdW-DF2's change with spin, of -0.01 eV. Co(acac)2* had the program's warning on its electronic state: unconfirmed state.", "rev-vdW-DF2": -1.16, "r²SCAN+rVV10": -1.12, "optB88-vdW": -1.0, "RPBE": -1.45}, {"member": "CoSi(100)", "rev-vdW-DF2": -0.4, "r²SCAN+rVV10": -0.37, "optB88-vdW": -0.38, "RPBE": -0.89}, {"member": "CoSi₂(111)", "rev-vdW-DF2": -0.67, "r²SCAN+rVV10": -0.82, "optB88-vdW": -0.56, "RPBE": -0.74}], "agreement": {"margin": 0.05, "all methods but RPBE": {"on_each_member's_sign": {"agree": 3, "disagree": 1}, "on_each_pair's_order": {"agree": 5, "disagree": 0, "too_close_to_tell": 1}}, "all methods": {"on_each_member's_sign": {"agree": 3, "disagree": 1}, "on_each_pair's_order": {"agree": 4, "disagree": 1, "too_close_to_tell": 1}}, "r²SCAN+rVV10 against rev-vdW-DF2": {"on_each_member's_sign": {"agree": 3, "disagree": 1}, "on_each_pair's_order": {"agree": 5, "disagree": 0, "too_close_to_tell": 1}, "mean_difference": 0.14, "mean_absolute_difference_as_percent_of_the_mean_size": 32.5, "mean_absolute_difference_in_changes_between_members_as_percent_of_their_mean_size": 94.1}, "optB88-vdW against rev-vdW-DF2": {"on_each_member's_sign": {"agree": 4, "disagree": 0}, "on_each_pair's_order": {"agree": 5, "disagree": 0, "too_close_to_tell": 1}, "mean_difference": 0.122, "mean_absolute_difference_as_percent_of_the_mean_size": 18.5, "mean_absolute_difference_in_changes_between_members_as_percent_of_their_mean_size": 23.3}, "RPBE against rev-vdW-DF2": {"on_each_member's_sign": {"agree": 3, "disagree": 1}, "on_each_pair's_order": {"agree": 4, "disagree": 1, "too_close_to_tell": 1}, "mean_difference": -0.06, "mean_absolute_difference_as_percent_of_the_mean_size": 55.1, "mean_absolute_difference_in_changes_between_members_as_percent_of_their_mean_size": 139.1}}}, {"quantity": "the barrier, as the rise from the reactants to the highest of them, the top and the products, in eV", "methods_and_checks": ["Plane-wave PAW DFT. rev-vdW-DF2 made the structures and vibrations, from starts that learned potentials proposed, and r²SCAN+rVV10, optB88-vdW and RPBE are single points on those structures. optB88-vdW is close kin to rev-vdW-DF2, so their agreement shows little, and RPBE has no dispersion, so it binds large fragments too weakly. A star marks what is adsorbed. Each fragment is alone in its cell on a clean face, where a film that grows is crowded and rough. Energies are electronic, with no zero-point energy unless they say so. Against 15 barriers of small molecules on Ru, Rh, Ir and NiAl, derived from measurements (three are those of functionals that match molecular beams, one of them RPBE), the mean absolute error was 0.41 eV (46% of the mean size) in rev-vdW-DF2, 0.50 (55%) in r²SCAN+rVV10, 0.35 (39%) in optB88-vdW and 0.16 (18%) in RPBE. On average rev-vdW-DF2 put the 7 from the gas 0.56 eV (77%) too low, the 5 splittings on the surface 0.29 eV (31%) too low and the 3 recombinations 0.28 eV (22%) too high. In rev-vdW-DF2, 29 differences between them of over 0.2 eV (0.87 on average) were 58% off, and 86% had the right sign. So rev-vdW-DF2 missed our pass mark (0.2 eV and 25%, with differences under 50% off and 85% right in sign). RPBE met it. Trends between faces are barely tested. No measured case had a halogen, a precursor or a large ligand, or was on Mo or a silicide. In all 26 whole reactions that were checked against tabulated enthalpies (of metal halides, carbonyls and RuO₄), all four methods put the way from the gaseous precursor to the film too far uphill, by a mean 1.6 to 1.9 eV a molecule (47% to 57% of the mean size). Their spread doesn't show this error, and how it's shared among the steps is unknown."]}]}